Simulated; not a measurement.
{"formula": "BaAcCrO4", "space_group": "I4mm", "property": "magnetic ground state among collinear orders", "method": {"name": "r²SCAN+U (U = 1 eV on Cr)", "program": "dft", "known_error": "On oxides and halides with a U in our tests, it told rightly whether a magnet has a net moment or is an antiferromagnet in 158 of 184, missed measured ordered moments by 0.3 μB on average, and gave an order to 10 of 11 that really have none."}, "notes": ["The moments are spins alone, and a site's is that within a sphere whose radius is about 0.4 of its atom's shortest bond.", "The values with spin–orbit coupling rest on a further run, with no atom moved and the spins started along c. All the others leave it out.", "In our tests on oxides, the gap in r²SCAN with a U missed measured ones by 0.5 eV on average, and was about as often too wide as too narrow."], "caution": "Some of these results are doubtful; see the notes after them.", "structure": {"cell": {"a": 3.97, "c": 13.023}, "sites": [["Ba", "2a", 0, 0, 0], ["Cr", "2a", 0, 0, 0.3598], ["Ac", "2a", 0, 0, 0.7182], ["O", "2a", 0, 0, 0.2016], ["O", "2a", 0, 0, 0.5209], ["O", "4b", 0, 0.5, 0.3501]], "relaxed_in": "r²SCAN+U (U = 1 eV on Cr)", "starting_structure": "a calculated one from the Alexandria database"}, "values": {"magnetic_order": "antiferromagnetic", "kind_of_order_is_decided_in_this_method": true, "net_moment_μB_per_formula_unit": 0.0, "site_moments_μB": {"Cr": [2.39, -2.39]}, "with_spin_orbit": {"sizes_of_spin_moments_μB": {"Cr": 2.39}}, "without_it_on_the_same_k_points": {"sizes_of_spin_moments_μB": {"Cr": 2.39}}, "list_of_orders": [{"order": "the ground state's order (spins opposed in all of the Cr–Cr pairs at 3.98 Å and half at 7.09 Å)", "energy_meV_per_magnetic_atom": -56}, {"order": "spins opposed in half of the Cr–Cr pairs at 3.98 Å and half at 7.09 Å", "energy_meV_per_magnetic_atom": -30}, {"order": "parallel spins", "energy_meV_per_magnetic_atom": 0}, {"order": "spins opposed in none of the Cr–Cr pairs at 3.98 Å and all at 7.09 Å", "energy_meV_per_magnetic_atom": 0.3}]}, "ground_state": {"method": "r²SCAN+U", "program": "dft", "energy_above_hull_meV_per_atom": 0}, "notes_on_the_results": {"notes": ["By their coarse meshes of k-points, the list's energies can be several meV off.", "Spins are opposed in all of the Cr–Cr pairs at 3.97 Å and in none at 5.61 Å. The spins form alternating (110) layers, 2.8 Å apart. The pairs that O bridges at over 140° are Cr–O–Cr at 3.97 Å (173°), all opposed.", "This is the lowest state found from five collinear starts. The list's distances and energies, per Cr, are from rougher runs with fewer k-points, on the structure relaxed from parallel spins. With the two compared states relaxed and with the full k-points, this state lies 60 meV per Cr below parallel spins. The list leaves out the state without moments, which lies at +2714."]}}